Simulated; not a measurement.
{"formula": "CaCoF5", "space_group": "C2/c", "property": "band gap and magnetic moments under pressure", "method": {"name": "r²SCAN+U (U = 2.3 eV on Co), from cells of slightly less and more volume with the shape and atoms relaxed, at 0 K", "program": "dft", "known_error": "In our tests of r²SCAN on nine mostly stiff crystals without moments, the gap's dE/d ln V was on average 1.0 eV from the measured one and its dE/dP 7 meV per GPa, though a soft crystal's error per GPa can be many times that, and those tests say nothing of a magnet's slopes."}, "notes": ["The remaining notes are on the crystal's structure and ground state.", "In our tests on five chlorides and bromides, the gap in r²SCAN with a U was up to 1.5 eV too narrow. We have tested no fluoride, whose gap may be several eV too narrow.", "r²SCAN+U can choose the wrong magnetic order, or give one to a crystal that really has none."], "caution": "Some of these results are doubtful; see the notes after them.", "values": {"gap_slope_with_pressure_meV_per_GPa": null, "gap_slope_with_log_volume_eV": null, "least_direct_gap_slope_with_log_volume_eV": null, "log_moment_slope_with_log_volume": null, "hydrostatic_bulk_modulus_GPa": null}, "structure": {"cell": {"a": 8.965, "b": 6.466, "c": 7.583, "beta": 115.08}, "sites": [["Ca", "4e", 0, 0.4538, 0.25], ["Co", "4a", 0, 0, 0], ["F", "4e", 0, 0.0823, 0.25], ["F", "8f", 0.0125, 0.2984, 0.9704], ["F", "8f", 0.2244, 0.0206, 0.6161]], "relaxed_in": "r²SCAN+U (U = 2.3 eV on Co)", "starting_structure": "a calculated one from the Materials Project"}, "ground_state": {"method": "r²SCAN+U", "program": "dft", "energy_above_hull_meV_per_atom": 0, "band_gap_eV": 2.68, "magnetic_order": "antiferromagnetic"}, "notes_on_the_results": {"notes": ["Under pressure the structure rearranges, with atoms moving by up to 0.17 Å, so the numbers that follow may be far off, and don't count as results. With 2% less and more volume (steps of 0.02 in ln V), and the shape and atoms relaxed, in the same magnetic order, the pressure changes by +1.21 and −1.54 GPa, which is a bulk modulus of 68.9 GPa. Each 1% of volume changes a by 0.31%, b by 0.34% and c by 0.32%, and the angles too. The r²SCAN+U gap changes by −30 meV when squeezed and by +12 meV when stretched. Those make no single slope. The squeezed side alone gives a dE/d ln V of 1.52 eV and the stretched side 0.58, and neither counts as a result. The least direct gap changes by −29 meV when squeezed and by +11 meV when stretched. Those make no single slope. The squeezed side alone gives a dE/d ln V of 1.46 eV and the stretched side 0.55, and neither counts as a result. The integral of the spin density's size, which is 0.57 μB per atom, changes by −0.02% when squeezed and by +0.04% when stretched, so d ln m/d ln V is 0.02."]}, "run_times": {"this_property": ["r²SCAN+U relaxation in a fixed cell, 11 runs (28 atoms, 120 k-points, spin-polarised): from 53 s (1 step) to 2.8 min (9 steps) on 16 vCPUs (AMD EPYC), summing to 20 min.", "r²SCAN+U single point with band energies, 3 runs (28 atoms, 120 k-points, bands at 68 k-points, spin-polarised): 60 to 81 s each on 16 vCPUs (AMD EPYC), summing to 3.4 min.", "Together these used 6.3 vCPU-hours."]}}